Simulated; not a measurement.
{"formula": "Y2O2S", "space_group": "P-3m1", "property": "point defect", "of": {"defect": "S vacancy"}, "method": {"name": "DD-RSH-CAM supercell at one k-point, with the atoms held where r²SCAN left them after a search in PBEsol, and corrected for its size", "program": "VASP 6.6.1, with our DFT code for the band gap and the permittivities, and pydefect 0.10.1 for the correction", "known_error": "Seven anion vacancies' levels were 0.2 eV from measured ones on average."}, "notes": ["Charges from +2 to 0 were calculated, in a supercell of 60 atoms whose images lie 10.1 Å apart. There, at one mean-value k-point, away from Γ, VASP relaxed five defect structures with PBEsol, and then, with r²SCAN, the best at each charge that the defect held. A relaxation stops, often at its first step in the second functional, once it is predicted to gain under 4 meV more in the first or 8 meV in the second, and that gain is counted. One that runs out of steps may have up to 50 meV left. The size correction (after Kumagai and Oba) uses a static permittivity of 13.1 to 13.6 by axis.", "In our tests on nine oxides of Zn, Cd or main-group metals, DD-RSH-CAM's gap was always wider than the measured one, by 0.7 eV on average. So this gap may be too wide, and levels may lie nearer one edge or both than is given.", "The remaining notes are on the crystal's structure and ground state.", "The gap in r²SCAN is typically 20 to 30% too narrow, by our tests."], "caution": "Some of these results are doubtful; see the notes after them.", "structure": {"cell": {"a": 3.792, "c": 6.6}, "sites": [["Y", "2d", "1/3", "2/3", 0.2831], ["O", "2d", "1/3", "2/3", 0.6292], ["S", "1a", 0, 0, 0]], "relaxed_in": "r²SCAN", "starting_structure": "a calculated one from the Materials Project"}, "values": {"host_band_gap_eV": 4.88, "stable_charges": [2, 1, 0], "further_charges_may_be_stable": true, "transition_levels": [{"charges": "+2/+1", "above_valence_band_eV": 2.6, "below_conduction_band_eV": 2.28}, {"charges": "+1/0", "above_valence_band_eV": 3.48, "below_conduction_band_eV": 1.4}]}, "ground_state": {"method": "r²SCAN", "program": "our DFT code", "energy_above_hull_meV_per_atom": 0, "magnetic_order": "none"}, "notes_on_the_results": {"notes": ["VASP then ran DD-RSH-CAM on three of the defect's structures and on the perfect cell, with the atoms held. Those are the states that were stable in r²SCAN or might become so, and the hybrid hasn't tested any other charge. The valence-band top is the perfect cell's highest level, moved by r²SCAN's step from its k-point to the true top, and the gap of 4.9 eV is DD-RSH-CAM's by our DFT code. DD-RSH-CAM's share of exact exchange falls from 100% at short range to 21% at long range, which is the inverse of the crystal's electronic permittivity, and is half way between at 0.3 Å.", "As the Fermi level rises through the gap, the defect's charge goes from +2 to +1, then 0. (+2/+1) lies 2.60 eV above the valence-band top and 2.28 eV below the conduction-band bottom. (+1/0) lies 3.48 eV above the valence-band top and 1.40 eV below the conduction-band bottom. No negative state was found to be stable in the gap.", "Counting from the valence-band top, the study from r²SCAN's energies, in HSE06's gap of 4.1 eV, has (+2/+1) at 2.08 eV; (+1/0) at 2.98 eV. That puts (+2/+1) 2.06 eV and (+1/0) 1.16 eV below HSE06's conduction-band bottom.", "At a charge of +2, its 6 nearest Y (at first 2.88 Å away) move about 0.15 Å outwards, and its 6 nearest O (at first 3.28 Å away) move about 0.1 Å inwards. At a charge of +1, with one unpaired electron and 75% of the atoms' spin on six Y, its 6 nearest Y (at first 2.88 Å away) move about 0.05 Å outwards, and its 6 nearest O (at first 3.28 Å away) move about 0.05 Å inwards. At a charge of 0, its 6 nearest Y (at first 2.88 Å away) move by under 0.05 Å on average, and its 6 nearest O (at first 3.28 Å away) move by under 0.05 Å on average.", "No run was made at a negative charge, since the search stops where PBEsol shows no level of the defect's own for more electrons, so such a state isn't ruled out."]}, "run_times": {"this_property": ["Our DFT code, r²SCAN DFPT permittivity and Born charges with their ground state (5 atoms, 144 k-points, further k-points of its own for the field's response): 10 s on 4 vCPUs (AMD EPYC).", "Our DFT code, RPA@r²SCAN dielectric matrix at one q-point with its ground state (5 atoms, 9 k-points, 738 empty bands, 150 eV screening cutoff): 6 s on 4 vCPUs (AMD EPYC).", "Our DFT code, DD-RSH-CAM single point (5 atoms, 75 k-points): 9 s on 16 vCPUs (AMD EPYC).", "Our DFT code, DD-RSH-CAM's screened stand-in single point with band energies (5 atoms, 75 k-points, bands at 3 k-points): 13 s on 16 vCPUs (AMD EPYC).", "Our DFT code, r²SCAN single point (5 atoms, 144 k-points): 5 s on 4 vCPUs (Intel Xeon).", "Our DFT code, HSE06 single point with band energies (5 atoms, 75 k-points, bands at 3 k-points): 10 s on 16 vCPUs (AMD EPYC).", "Our DFT code, r²SCAN single point with band energies (5 atoms, 288 k-points, bands at 4 k-points): 6 s on 4 vCPUs (AMD EPYC).", "Our DFT code, r²SCAN DFPT Γ-point phonons, permittivity and Born charges with their ground state (5 atoms, 144 k-points, further k-points of its own for the field's response): 19 s on 4 vCPUs (AMD EPYC).", "pydefect, finite-size charge corrections, 7 runs: 2 to 3 s each on 4 vCPUs, summing to 15 s.", "Its runs, timed or not, include those on the perfect crystal, and the semilocal search for the defect's structures."]}}